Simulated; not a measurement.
{"formula": "SrP3", "space_group": "C2/m", "property": "surface energy and band edges", "of": {"face": "(2 0 -3)", "termination": "SrP5, with SrP at 0.17 Å beneath it as cut"}, "method": {"name": "r²SCAN on a slab, with HSE06 for the band edges that are marked so", "program": "dft", "known_error": "In our tests on ten faces, ionisation energies were on average 0.4 eV off in HSE06 and 0.8 in r²SCAN, and up to 1.1 and 1.7 too low (MgO), and seven faces' affinities 0.3 and 0.4 eV off on average, and up to 0.9 and 1.2; the surface energy is untested."}, "notes": ["The band edges given are the crystal's own.", "Broken P–P bonds may be left dangling, and a face that rebonds can have a far lower energy and other band edges.", "The surface stress is rough: in our test on one face of a metal, it went from 0.8 to 1.9 N/m with the mesh and the thickness.", "The cut breaks 18.5 Sr–P (3.07 to 3.49 Å) and 1.5 P–P (2.24 Å) bonds per nm², besides 3.1 Sr–P (3.61 Å) contacts, for the two new faces together.", "The slab is bare and stoichiometric. A learned potential (PET-OMat) chose its cut and starting positions, from which r²SCAN relaxed it, with its middle held. A reconstruction may have been missed."], "caution": "Some of these results are doubtful; see the notes after them.", "values": {"surface_energy_J_per_m2": 0.77, "ionisation_energy_eV": 3.99, "electron_affinity_eV": 3.41, "ionisation_energy_hse06_eV": 4.23, "electron_affinity_hse06_eV": 3.26, "work_function_eV": 3.75, "gap_at_face_eV": 0.0, "tensile_surface_stress_averaged_over_directions_N_per_m": 0.5, "outer_atoms_move_out_from_slab_middle_A": {"P": {"least": -0.07, "greatest": 0.07}, "Sr": -0.29}}, "structure": {"cell": {"a": 11.533, "b": 7.442, "c": 8.612, "beta": 103.82}, "sites": [["Sr", "4i", 0.0423, 0, 0.2401], ["Sr", "4i", 0.2933, 0, 0.7234], ["P", "4i", 0.3275, 0, 0.3396], ["P", "4i", 0.4154, 0, 0.1338], ["P", "8j", 0.0976, 0.263, 0.5235], ["P", "8j", 0.1513, 0.2476, 0.987]], "relaxed_in": "r²SCAN", "starting_structure": "a calculated one from the Materials Project", "slab": {"atoms": 96, "thickness_A": 16.6, "surface_cell": {"a": 7.44, "b": 17.78, "gamma": 102.1}}}, "ground_state": {"method": "r²SCAN", "program": "dft", "energy_above_hull_meV_per_atom": 0, "magnetic_order": "none"}, "notes_on_the_results": {"notes": ["The face has states of its own at the Fermi level. Moments or a larger reconstruction could open a gap and lower the energy.", "HSE06 was run on a mesh that is coarse for a slab with no gap, so its band edges are less sure.", "The remaining notes are on the crystal's structure and ground state.", "At its size, the gap in r²SCAN is typically 20 to 40% too narrow, by our tests, and can be under half the real one."]}, "run_times": {"this_property": ["The learned potential PET-OMat, first guess at the structure, which DFT may not use (16 atoms): 9 s on 4 vCPUs (AMD EPYC).", "The learned potential PET-OMat, screening and relaxations of candidate slabs, 3 runs (at most 128 atoms): from 59 s (1 face) to 6.0 min (14 faces) on 16 vCPUs, summing to 8.3 min.", "r²SCAN relaxation in a fixed cell, 8 runs (cell with vacuum): from 15 s (32 atoms, 9 k-points, 4 steps) to 2.0 min (96 atoms, 15 k-points, 7 steps) on 16 vCPUs (AMD EPYC), summing to 6.9 min.", "r²SCAN single point, 12 runs: from 9 s (16 atoms, 112 k-points) to 2.4 min (96 atoms, 32 k-points, cell with vacuum) on 16 vCPUs (AMD EPYC), summing to 8.4 min.", "r²SCAN single point with band energies (48 atoms, 16 k-points, bands at 15 k-points, cell with vacuum): 38 s on 16 vCPUs (AMD EPYC).", "r²SCAN single point with band energies, 2 runs (16 atoms, bands at 1 k-point): 13 s (48 k-points) and 17 s (75 k-points) on 4 vCPUs (AMD EPYC).", "HSE06 single point with band energies (16 atoms, 48 k-points, bands at 3 k-points): 31 s on 16 vCPUs (AMD EPYC).", "HSE06 single point, 3 runs (9 k-points, cell with vacuum): from 59 s (32 atoms) to 4.1 min (64 atoms) on 16 vCPUs (AMD EPYC), summing to 6.2 min.", "Together these used 8.3 vCPU-hours.", "These runs were for 3 cuts of its faces together."]}}